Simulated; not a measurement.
{"formula": "BaBiO2(NO3)", "space_group": "Cm", "property": "spin–orbit splittings at the band edges", "method": {"name": "r²SCAN with spin–orbit coupling", "program": "dft", "known_error": "In our tests on 11 semiconductors with no atom heavier than tellurium, r²SCAN's split-off energies were typically 5% under the measured ones (in Carrier and Wei, arXiv:cond-mat/0403409), while its gaps are usually too narrow, and its spin splittings have had only one test against measurement (Sakano et al., arXiv:1205.3005)."}, "notes": ["The bands, and so the gap, were made self-consistent with spin–orbit coupling, with no atom moved.", "Coordinates of k are in the reciprocal axes of the conventional cell."], "caution": "The crystal's structure or ground state is in some doubt; see the notes after the results.", "values": {"r²SCAN_gap_without_the_coupling_eV": 2.46, "r²SCAN_gap_with_the_coupling_eV": 2.48, "valence_top_at": "zone-boundary point k = (0, 0, 0.5)", "conduction_bottom_at": "near k = (0.03, 0, 0.01)", "valence_spin_splitting_meV": 0, "valence_spin_splitting_coefficient_α_eV_Å": "under 0.05", "conduction_spin_splitting_meV": 2, "conduction_spin_splitting_coefficient_α_eV_Å": 0.07}, "structure": {"cell": {"a": 5.741, "b": 15.435, "c": 6.007, "beta": 89.42}, "sites": [["Ba", "4b", 0, 0.1521, 0], ["Bi", "4b", 0.0066, 0.3138, 0.4985], ["N", "2a", 0.0237, 0, 0.5332], ["N", "2a", 0.5406, 0, 0.0296], ["O", "2a", -0.0719, 0, 0.7236], ["O", "2a", 0.7212, 0, 0.1454], ["O", "4b", 0.071, 0.0705, 0.4418], ["O", "4b", 0.2577, 0.2503, 0.7216], ["O", "4b", 0.2558, 0.2486, 0.2758], ["O", "4b", 0.4527, 0.0707, -0.0281]], "relaxed_in": "r²SCAN", "starting_structure": "a calculated one from the Materials Project"}, "ground_state": {"method": "r²SCAN", "program": "dft", "energy_above_hull_meV_per_atom": 0, "magnetic_order": "none"}, "notes_on_the_results": {"notes": ["Without the coupling, neither edge is a threefold level that lies clear of the other bands, so no split-off energy is given.", "Spins at the valence edge: the band's two branches lie within 1 meV of each other. Near the zone-boundary point k = (0, 0, 0.5) they have no splitting that is linear in k, or one with a coefficient under 0.05 eV Å. The fit gives about 0.005, which is too small to be resolved here.", "Spins at the conduction edge: the band's two branches lie 2.1 meV apart. The edge lies 0.034 Å⁻¹ from Γ, where time reversal makes them meet, and under 1 meV lower than the band there. Near Γ they part by 2αk, with a linear coefficient α of 0.07 eV Å roughly across [2 0 3] and next to nothing along it. The spins turn the opposite way to k as k goes round the point, in Dresselhaus's pattern. Their component along any one axis makes up at most 55% of their squared length, with each direction of k weighted by its splitting squared. Rashba's pattern makes up 7% of the spins' squared length, with the same weights.", "The remaining notes are on the crystal's structure and ground state.", "The crystal's relaxation moved far from the starting structure.", "Without spin–orbit coupling, a wide gap in r²SCAN of an oxide of Bi is typically within about 10% of the measured edge of absorption."]}, "run_times": {"this_property": ["r²SCAN+SOC single point with band energies (16 atoms, 36 k-points, with a search for the band edges over many further k-points): 74 s on 16 vCPUs (AMD EPYC)."]}}